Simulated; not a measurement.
{"formula": "PrLuO3", "space_group": "Pnma", "property": "refractive index and optical absorption", "method": {"name": "r²SCAN by independent particles, moved to HSE06's gap, without excitons, local fields, phonons or spin–orbit coupling", "program": "our DFT code"}, "notes": ["The 4f electrons of Pr are held in the core, so every transition from or to them is missing, and the real crystal can absorb light below these onsets.", "r²SCAN puts lutetium's filled 4f level too high, so it may form the valence top here or mix into it, where a real crystal's doesn't.", "The onsets share the error of HSE06's gap. In our tests on 19 crystals other than halides to which it gave over 6 eV, HSE06 missed the measured gap, mostly an edge of absorption, by 0.65 eV on average, and was usually too narrow.", "The remaining notes are on the crystal's structure and ground state.", "Pr is calculated as trivalent, with its 4f electrons held in the core, so their moment and levels are left out. Its PAW file is pslibrary's, regenerated with an added f projector that was set by agreement with VASP.", "Pr's filled 4f level can really lie above the anions' bands, and narrow the gap greatly.", "The gap in r²SCAN is usually too narrow, unless a real 4f level lies inside it."], "values": {"refractive_index_at_long_wavelengths": 2.01, "electronic_permittivity": 4.03, "refractive_index_at_589_nm": 2.04, "refractive_index_at_589_nm_by_polarisation": {"along a": 2.05, "along b": 2.0, "along c": 2.07}, "birefringence_at_long_wavelengths": 0.058, "birefringence_at_589_nm": 0.063, "abbe_number": 43, "onset_of_direct_absorption_at_1_per_μm_eV": 6.27, "onset_above_band_gap_eV": 0.1, "onset_of_direct_absorption_at_10_per_μm_eV": 6.53, "direct_absorption_at_589_nm_per_μm": 0, "efficiency_of_an_ideal_solar_cell_0.5_μm_thick_by_direct_absorption_percent": 0.0}, "structure": {"cell": {"a": 6.007, "b": 8.342, "c": 5.759}, "sites": [["Pr", "4c", 0.0555, 0.25, 0.482], ["Lu", "4a", 0, 0, 0], ["O", "4c", 0.4463, 0.25, 0.6249], ["O", "8d", 0.1967, 0.5664, 0.6943]], "relaxed_in": "r²SCAN", "starting_structure": "a calculated one from the Materials Project"}, "ground_state": {"method": "r²SCAN", "program": "our DFT code", "energy_above_hull_meV_per_atom": 0, "magnetic_order_without_4f_moments": "none"}, "notes_on_the_results": {"notes": ["Every transition is moved up by 1.15 eV, which makes the least direct gap 6.17 eV, as in HSE06. That is also its band gap.", "The transition across r²SCAN's least direct gap, at Γ, is allowed: its Kane energy 2|p|²/m is 1.42 eV, as a mean over polarisations (2.4 along a, 1.9 along b and 0.00 along c). That is summed over the 2 transitions within about 0.03 eV of the lowest. Another strong transition lies only 0.12 eV higher, and isn't counted.", "The polarisations' onsets lie close together: their spread, from where one reaches 1 per μm to where all do, is 0.06 eV.", "Up to 13 eV, the mean ε₂, smoothed, has a peak of 7.5 at 8.9 eV."], "on_the_method": {"known_error": "We have no test with 4f electrons held in the core, and in our tests on 54 other crystals with direct gaps over 1.2 eV, it missed the refractive index measured below the gap by 3% on average."}}, "run_times": {"this_property": ["Our DFT code, HSE06 single point with band energies (20 atoms, 24 k-points, bands at 6 k-points): 3.0 min on 16 vCPUs (AMD EPYC).", "Our DFT code, r²SCAN single point with independent-particle optics, 2 runs (20 atoms, 72 k-points): 45 s (1 k-point for the optics, 79 empty bands) and 8.0 min (102 empty bands) on 4 vCPUs (AMD EPYC).", "Together these used 82 vCPU-minutes."]}}